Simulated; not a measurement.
{"formula": "Na2CaZrSi2O7F2", "space_group": "P2_1/c", "property": "point defect", "of": {"defect": "Al on Si's site", "site": ["Si", "4e", 0.3457, 0.6203, 0.8345]}, "method": {"name": "HSE06 supercell at one k-point, with the atoms held where r²SCAN left them after a search in PBEsol, and corrected for its size", "program": "VASP 6.6.1, with our DFT code for the band gap and the permittivities, and pydefect 0.10.1 for the correction", "known_error": "Only two deep acceptors' levels were checked, which were 0.06 and 0.13 eV deeper than measured; it binds localised holes less deeply than our study in r²SCAN, by up to 2 eV in the widest gaps."}, "notes": ["Only the nearest neighbours are listed, so longer bonds may be left out.", "The remaining notes are on the crystal's structure and ground state.", "The gap in r²SCAN is typically 20 to 30% too narrow, by our tests."], "caution": "Some of these results are doubtful; see the notes after them.", "values": {"host_band_gap_eV": 6.73, "stable_charges": [0, -1], "further_charges_may_be_stable": true, "transition_levels": [{"charges": "0/-1", "above_valence_band_eV": 0.85, "below_conduction_band_eV": 5.88}]}, "structure": {"cell": {"a": 7.276, "b": 10.495, "c": 10.018, "beta": 89.93}, "sites": [["Na", "4e", 0.1139, 0.0743, 0.1182], ["Na", "4e", 0.3721, 0.5648, 0.3781], ["Ca", "4e", 0.1278, 0.7017, 0.1076], ["Zr", "4e", 0.3735, 0.197, 0.3892], ["Si", "4e", 0.097, 0.1193, 0.6697], ["Si", "4e", 0.3457, 0.6203, 0.8345], ["O", "4e", 0.1253, 0.6507, 0.8382], ["O", "4e", 0.1343, 0.5194, 0.226], ["O", "4e", 0.1625, 0.143, 0.5156], ["O", "4e", 0.1666, 0.2363, 0.7648], ["O", "4e", 0.381, 0.0245, 0.2861], ["O", "4e", 0.4126, 0.6464, 0.9859], ["O", "4e", 0.4221, 0.7285, 0.7333], ["F", "4e", 0.1331, 0.611, 0.5168], ["F", "4e", 0.3742, 0.1267, 0.9879]], "relaxed_in": "r²SCAN", "starting_structure": "a measured one from the Crystallography Open Database"}, "ground_state": {"method": "r²SCAN", "program": "our DFT code", "energy_above_hull_meV_per_atom": 0, "magnetic_order": "none"}, "notes_on_the_results": {"notes": ["Charges from +1 to −1 were calculated, in a supercell of 120 atoms whose images lie 12.4 Å apart. There, at one mean-value k-point, away from Γ, VASP relaxed ten defect structures with PBEsol, and then, with r²SCAN, the best at each charge that the defect held. A relaxation stops, often at its first step in the second functional, once it is predicted to gain under 4 meV more in the first or 8 meV in the second, and that gain is counted. One that runs out of steps may have up to 50 meV left. The size correction (after Kumagai and Oba) uses a static permittivity of 7.4 to 13.1 by axis. Of two sites it is on the one that is lowest at a charge of −1, by 0.34 eV in PBEsol. Its other charges were started only there, and on another site its levels may differ.", "VASP then ran HSE06 on two of the defect's structures and on the perfect cell, with the atoms held. Those are the states that were stable in r²SCAN or might become so, and the hybrid hasn't tested any other charge. The valence-band top is the perfect cell's highest level, moved by r²SCAN's step from its k-point to the true top, and the gap of 6.7 eV is HSE06's by our DFT code.", "As the Fermi level rises through the gap, the defect's charge goes from 0 to −1. (0/−1) lies 0.85 eV above the valence-band top and 5.88 eV below the conduction-band bottom. No positive state was found to be stable in the gap (but no starting structure put a second hole into the first one's distortion).", "Counting from the valence-band top, the study from r²SCAN's energies, in the same gap, has (0/−1) at 1.81 eV. That study's energy at a charge of 0 isn't plain r²SCAN's, whose self-interaction tends to spread a carrier. The trapped hole's energy is taken from its orbital, as calculated in the same structure without that carrier.", "At a charge of −1, it has 4 O at 1.73 Å, where Si had 4 O at 1.62 Å. At a charge of 0, with one unpaired electron and 75% of the atoms' spin on one O, it has 4 O at 1.73 to 1.76 Å, where Si had 4 O at 1.62 Å.", "With self-interaction taken out, the study in r²SCAN traps a hole 1.81 eV from the valence-band top, at a charge of 0. Methods can differ by half an eV or more on such a carrier, even on one structure.", "HSE06 often makes so wide a gap too narrow, by a few tenths of an eV or, in the widest, by over 2 eV, so levels may lie further from one edge or both than is given, and one just inside the true gap may be missed."]}, "run_times": {"this_property": ["Our DFT code, r²SCAN single point (60 atoms, 16 k-points): 8 s on 16 vCPUs (AMD EPYC).", "Our DFT code, HSE06 single point with band energies (60 atoms, 12 k-points, bands at 3 k-points): 5.2 min on 32 vCPUs (Intel Xeon).", "Our DFT code, r²SCAN single point with band energies (60 atoms, 36 k-points, bands at 4 k-points): 39 s on 16 vCPUs (Intel Xeon).", "Our DFT code, r²SCAN DFPT Γ-point phonons, permittivity and Born charges with their ground state (60 atoms, 16 k-points, further k-points of its own for the field's response): 7.2 min on 16 vCPUs (Intel Xeon).", "pydefect, finite-size charge corrections, 17 runs: 2 to 3 s each on 4 vCPUs, summing to 43 s.", "Its runs, timed or not, include those on the perfect crystal, and the semilocal search for the defect's structures."]}}